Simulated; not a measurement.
{"formula": "Ni5Ir", "space_group": "Cm", "property": "magnetic ground state among collinear orders", "method": {"name": "r²SCAN", "program": "dft", "known_error": "On metals of V to Ni other than oxides and halides in our tests, it told rightly whether a magnet has a net moment or is an antiferromagnet in 82 of 96, made strong magnets' net moments 14% too large on average, and gave moments to 13 of 22 that have no magnetic order. Its competing phases and elements may have used any of our builds. Put on one zero, their energies agreed within 0.13 meV per atom in nine of ten, but about one magnetic run in fifty ended in another state."}, "notes": ["The moments are spins alone, and a site's is that within a sphere whose radius is about 0.4 of its atom's shortest bond.", "A label such as Ni1 counts that element's sites, in the structure's order.", "The values with spin–orbit coupling rest on a further run, with no atom moved and the spins started along c. All the others leave it out.", "Moments that are too large can reverse the polarisation's sign, as they do in iron.", "In our tests r²SCAN made most magnetic metals' net moments too large, a few by over half. A weak moment can be several times too large, and even a large one may not be real."], "caution": "Some of these results are doubtful; see the notes after them.", "values": {"magnetic_order": "ferromagnetic", "kind_of_order_is_decided_in_this_method": true, "net_moment_μB_per_formula_unit": 4.24, "magnetisation_T": 0.73, "site_moments_μB": {"Ni1": 0.77, "Ni2": 0.72, "Ni3": 0.81, "Ni4": 0.76, "Ni5": 0.89, "Ir": 0.6}, "spin_polarisation_at_fermi_level_percent": -63, "with_spin_orbit": {"sizes_of_spin_moments_μB": {"Ni": {"from": 0.72, "to": 0.9}, "Ir": 0.54}, "net_spin_moment_μB_per_formula_unit": 4.17}, "without_it_on_the_same_k_points": {"sizes_of_spin_moments_μB": {"Ni": {"from": 0.73, "to": 0.91}, "Ir": 0.59}, "net_spin_moment_μB_per_formula_unit": 4.31}, "list_of_orders": [{"order": "parallel spins", "energy_meV_per_magnetic_atom": 0}, {"order": "spins opposed in none of the Ni3–Ni4 pairs at 2.45 Å, none of the Ni2–Ni4 pairs at 2.45 Å, none of the Ni2–Ni5 pairs at 2.48 Å, none of the Ni3–Ni5 pairs at 2.48 Å and all of the Ni1–Ni3 pairs at 2.54 Å (0.1 μB on Ir)", "energy_meV_per_magnetic_atom": 30}, {"order": "spins opposed in all of the Ni3–Ni4 pairs at 2.45 Å, none of the Ni2–Ni4 pairs at 2.45 Å, none of the Ni2–Ni5 pairs at 2.48 Å, none of the Ni3–Ni5 pairs at 2.48 Å and none of the Ni1–Ni3 pairs at 2.54 Å (0.1 μB on Ir)", "energy_meV_per_magnetic_atom": 41}]}, "structure": {"cell": {"a": 9.267, "b": 2.555, "c": 5.956, "beta": 105.7}, "sites": [["Ni", "2a", 0, 0, 0], ["Ni", "2a", 0.0529, 0, 0.5992], ["Ni", "2a", 0.3348, 0, 0.6564], ["Ni", "2a", 0.3907, 0, 0.2777], ["Ni", "2a", 0.6661, 0, 0.3326], ["Ir", "2a", 0.7205, 0, 0.9362]], "relaxed_in": "r²SCAN", "starting_structure": "a calculated one from the Alexandria database"}, "ground_state": {"method": "r²SCAN", "program": "dft", "energy_above_hull_meV_per_atom": 57}, "notes_on_the_results": {"notes": ["By their coarse meshes of k-points, the list's energies can be several meV off.", "The polarisation is averaged over about 0.1 eV, and is negative since it favours the minority spin.", "Another structure of this formula, one from Alexandria in space group C2/m, lies 42 meV per atom below the crystal.", "This is the lowest state found from 45 collinear starts. The list's distances and energies, per Ni or Ir atom, are from rougher runs with fewer k-points, on the structure relaxed from parallel spins. With the two compared states relaxed and with the full k-points, the best other state lies 28 meV per Ni or Ir atom higher. The list leaves out further states, from +42 up."]}}